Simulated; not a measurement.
{"series": "CH₃OH splitting across the bonds of amorphous InGaZnO₄", "what_changes": "the bond", "about": "These values are gathered from the members' own records, and the series may have further members that aren't given here. A pair of members is compared in the methods that have both. The methods disagree on it if two put it in opposite orders, each by more than any stated margin, and it's otherwise too close to tell if one is within that margin. Signs are counted likewise. A percentage is null where the mean size is within the margin. Agreement between methods doesn't show that they're right.", "quantities": [{"quantity": "the lowest top over the free gas, in eV", "methods_and_checks": ["Plane-wave PAW DFT in VASP 6.6.1, at Γ, in periodic amorphous cells with no surface, which a learned potential quenched or annealed and DFT relaxed. The learned potential PET-MAD searched the bonds, and r²SCAN+rVV10 repeated a few. The other methods are single points at its structures. A molecule H–Y splits across a bond M–X, to give M–Y and X–H. It reacts, with no second one to help it, and energies have no zero-point term. A top is a path's highest saddle, and its barrier counts from the lowest minimum found before it, inside the film. A lowest value is among the few bonds that DFT repeated, and a typical one is a mean over about three near the potential's median. Energies over the free gas include the strain of making room in a cell of fixed volume, which a surface would spare, and which can outweigh the bonds' own energies in a dense film or for a large molecule. At a metal, Y usually ends among several cations, of which M is only one and needn't be the nearest, so a film's different bonds can give much the same products. In a silicate X may have no second Si, so that the reaction there cuts no bridge between two Si. These reactions missed our thin check against measurements: the lowest energies of reaction were about 1.1 eV (530%) too low, the measured ones lay between our lowest and typical ones, and one of three orders was wrong. In small molecules all four functionals put such tops about 0.2 eV (15%) under CCSD(T)'s, so their agreement doesn't bound the error. A typical value is also unsure by about 0.2 eV (11 to 27%), from the choice of bonds. In films with a metal, a harder search moved values by up to 0.4 eV (about half their size), and a large molecule's typical ones by far more."], "members": [{"member": "Ga–O", "note": "Of the 6 bonds studied, the molecule falls apart from a start with the bond already open at 1 and falls apart with no barrier once it's put there at 1. The lowest start from which it falls apart lies about 2.1 eV over the free gas, in r²SCAN+rVV10. By the potential, the molecule splits at another bond first at 6 of 24 random bonds, so it may have easier ways to react.", "r²SCAN+rVV10": 0.56, "r²SCAN": 1.12, "rev-vdW-DF2": 0.93, "PBE0-D3(BJ)": 0.73}, {"member": "In–O", "note": "Of the 6 bonds studied, the molecule falls apart from a start with the bond already open at 1. The lowest start from which it falls apart lies about 3.7 eV over the free gas, in r²SCAN+rVV10. By the potential, the molecule splits at another bond first at 8 of 24 random bonds, so it may have easier ways to react. M and X stay bonded.", "r²SCAN+rVV10": 0.77, "r²SCAN": 1.34, "rev-vdW-DF2": 1.15, "PBE0-D3(BJ)": 0.94}, {"member": "Zn–O", "note": "Of the 6 bonds studied, the molecule falls apart from a start with the bond already open at 2, falls apart with no barrier once it's put there at 1 and splits at another bond first at 1. The lowest start from which it falls apart lies about 1.0 eV over the free gas, in r²SCAN+rVV10. By the potential, the molecule splits at another bond first at 6 of 24 random bonds, so it may have easier ways to react. The path's stretches weren't all joined by saddles' own descents, so it may have a further hump.", "r²SCAN+rVV10": 0.76, "r²SCAN": 1.33, "rev-vdW-DF2": 1.19, "PBE0-D3(BJ)": 0.95}], "agreement": {"margin": 0.1, "all methods": {"on_each_member's_sign": {"agree": 3, "disagree": 0}, "on_each_pair's_order": {"agree": 2, "disagree": 0, "too_close_to_tell": 1}}, "r²SCAN against r²SCAN+rVV10": {"on_each_member's_sign": {"agree": 3, "disagree": 0}, "on_each_pair's_order": {"agree": 2, "disagree": 0, "too_close_to_tell": 1}, "mean_difference": 0.567, "mean_absolute_difference_as_percent_of_the_mean_size": 81.3, "mean_absolute_difference_in_changes_between_members_as_percent_of_their_mean_size": 4.8}, "rev-vdW-DF2 against r²SCAN+rVV10": {"on_each_member's_sign": {"agree": 3, "disagree": 0}, "on_each_pair's_order": {"agree": 2, "disagree": 0, "too_close_to_tell": 1}, "mean_difference": 0.393, "mean_absolute_difference_as_percent_of_the_mean_size": 56.5, "mean_absolute_difference_in_changes_between_members_as_percent_of_their_mean_size": 28.6}, "PBE0-D3(BJ) against r²SCAN+rVV10": {"on_each_member's_sign": {"agree": 3, "disagree": 0}, "on_each_pair's_order": {"agree": 2, "disagree": 0, "too_close_to_tell": 1}, "mean_difference": 0.177, "mean_absolute_difference_as_percent_of_the_mean_size": 25.4, "mean_absolute_difference_in_changes_between_members_as_percent_of_their_mean_size": 9.5}}}, {"quantity": "the barrier at the bond with the lowest top, in eV", "methods_and_checks": ["Plane-wave PAW DFT in VASP 6.6.1, at Γ, in periodic amorphous cells with no surface, which a learned potential quenched or annealed and DFT relaxed. The learned potential PET-MAD searched the bonds, and r²SCAN+rVV10 repeated a few. The other methods are single points at its structures. A molecule H–Y splits across a bond M–X, to give M–Y and X–H. It reacts, with no second one to help it, and energies have no zero-point term. A top is a path's highest saddle, and its barrier counts from the lowest minimum found before it, inside the film. A lowest value is among the few bonds that DFT repeated, and a typical one is a mean over about three near the potential's median. Energies over the free gas include the strain of making room in a cell of fixed volume, which a surface would spare, and which can outweigh the bonds' own energies in a dense film or for a large molecule. At a metal, Y usually ends among several cations, of which M is only one and needn't be the nearest, so a film's different bonds can give much the same products. In a silicate X may have no second Si, so that the reaction there cuts no bridge between two Si. These reactions missed our thin check against measurements: the lowest energies of reaction were about 1.1 eV (530%) too low, the measured ones lay between our lowest and typical ones, and one of three orders was wrong. In small molecules all four functionals put such tops about 0.2 eV (15%) under CCSD(T)'s, so their agreement doesn't bound the error. A typical value is also unsure by about 0.2 eV (11 to 27%), from the choice of bonds. In films with a metal, a harder search moved values by up to 0.4 eV (about half their size), and a large molecule's typical ones by far more."], "members": [{"member": "Ga–O", "note": "Of the 6 bonds studied, the molecule falls apart from a start with the bond already open at 1 and falls apart with no barrier once it's put there at 1. By the potential, the molecule splits at another bond first at 6 of 24 random bonds, so it may have easier ways to react.", "r²SCAN+rVV10": 0.2, "r²SCAN": 0.21, "rev-vdW-DF2": 0.15, "PBE0-D3(BJ)": 0.24}, {"member": "In–O", "note": "Of the 6 bonds studied, the molecule falls apart from a start with the bond already open at 1. By the potential, the molecule splits at another bond first at 8 of 24 random bonds, so it may have easier ways to react. M and X stay bonded.", "r²SCAN+rVV10": 0.41, "r²SCAN": 0.41, "rev-vdW-DF2": 0.38, "PBE0-D3(BJ)": 0.45}, {"member": "Zn–O", "note": "Of the 6 bonds studied, the molecule falls apart from a start with the bond already open at 2, falls apart with no barrier once it's put there at 1 and splits at another bond first at 1. By the potential, the molecule splits at another bond first at 6 of 24 random bonds, so it may have easier ways to react. The path's stretches weren't all joined by saddles' own descents, so it may have a further hump.", "r²SCAN+rVV10": 0.01, "r²SCAN": 0.02, "rev-vdW-DF2": 0.02, "PBE0-D3(BJ)": 0.02}], "agreement": {"margin": 0.1, "all methods": {"on_each_member's_sign": {"agree": 2, "disagree": 0, "too_close_to_tell": 1}, "on_each_pair's_order": {"agree": 3, "disagree": 0}}, "r²SCAN against r²SCAN+rVV10": {"on_each_member's_sign": {"agree": 2, "disagree": 0, "too_close_to_tell": 1}, "on_each_pair's_order": {"agree": 3, "disagree": 0}, "mean_difference": 0.00667, "mean_absolute_difference_as_percent_of_the_mean_size": 3.2, "mean_absolute_difference_in_changes_between_members_as_percent_of_their_mean_size": 2.5}, "rev-vdW-DF2 against r²SCAN+rVV10": {"on_each_member's_sign": {"agree": 2, "disagree": 0, "too_close_to_tell": 1}, "on_each_pair's_order": {"agree": 3, "disagree": 0}, "mean_difference": -0.0233, "mean_absolute_difference_as_percent_of_the_mean_size": 14.5, "mean_absolute_difference_in_changes_between_members_as_percent_of_their_mean_size": 15.0}, "PBE0-D3(BJ) against r²SCAN+rVV10": {"on_each_member's_sign": {"agree": 2, "disagree": 0, "too_close_to_tell": 1}, "on_each_pair's_order": {"agree": 3, "disagree": 0}, "mean_difference": 0.03, "mean_absolute_difference_as_percent_of_the_mean_size": 14.5, "mean_absolute_difference_in_changes_between_members_as_percent_of_their_mean_size": 7.5}}}, {"quantity": "the lowest energy of reaction, in eV", "methods_and_checks": ["Plane-wave PAW DFT in VASP 6.6.1, at Γ, in periodic amorphous cells with no surface, which a learned potential quenched or annealed and DFT relaxed. The learned potential PET-MAD searched the bonds, and r²SCAN+rVV10 repeated a few. The other methods are single points at its structures. A molecule H–Y splits across a bond M–X, to give M–Y and X–H. It reacts, with no second one to help it, and energies have no zero-point term. A top is a path's highest saddle, and its barrier counts from the lowest minimum found before it, inside the film. A lowest value is among the few bonds that DFT repeated, and a typical one is a mean over about three near the potential's median. Energies over the free gas include the strain of making room in a cell of fixed volume, which a surface would spare, and which can outweigh the bonds' own energies in a dense film or for a large molecule. At a metal, Y usually ends among several cations, of which M is only one and needn't be the nearest, so a film's different bonds can give much the same products. In a silicate X may have no second Si, so that the reaction there cuts no bridge between two Si. These reactions missed our thin check against measurements: the lowest energies of reaction were about 1.1 eV (530%) too low, the measured ones lay between our lowest and typical ones, and one of three orders was wrong. In small molecules all four functionals put such tops about 0.2 eV (15%) under CCSD(T)'s, so their agreement doesn't bound the error. A typical value is also unsure by about 0.2 eV (11 to 27%), from the choice of bonds. In films with a metal, a harder search moved values by up to 0.4 eV (about half their size), and a large molecule's typical ones by far more."], "members": [{"member": "Ga–O", "r²SCAN+rVV10": -0.08, "r²SCAN": 0.49, "rev-vdW-DF2": 0.36, "PBE0-D3(BJ)": 0.1}, {"member": "In–O", "note": "M and X stay bonded.", "r²SCAN+rVV10": 0.02, "r²SCAN": 0.57, "rev-vdW-DF2": 0.58, "PBE0-D3(BJ)": 0.12}, {"member": "Zn–O", "note": "M and X stay bonded.", "r²SCAN+rVV10": 0.08, "r²SCAN": 0.65, "rev-vdW-DF2": 0.46, "PBE0-D3(BJ)": 0.31}], "agreement": {"margin": 0.1, "all methods": {"on_each_member's_sign": {"agree": 0, "disagree": 0, "too_close_to_tell": 3}, "on_each_pair's_order": {"agree": 0, "disagree": 1, "too_close_to_tell": 2}}, "r²SCAN against r²SCAN+rVV10": {"on_each_member's_sign": {"agree": 0, "disagree": 0, "too_close_to_tell": 3}, "on_each_pair's_order": {"agree": 1, "disagree": 0, "too_close_to_tell": 2}, "mean_difference": 0.563, "mean_absolute_difference_as_percent_of_the_mean_size": null, "mean_absolute_difference_in_changes_between_members_as_percent_of_their_mean_size": 12.5}, "rev-vdW-DF2 against r²SCAN+rVV10": {"on_each_member's_sign": {"agree": 0, "disagree": 0, "too_close_to_tell": 3}, "on_each_pair's_order": {"agree": 0, "disagree": 0, "too_close_to_tell": 3}, "mean_difference": 0.46, "mean_absolute_difference_as_percent_of_the_mean_size": null, "mean_absolute_difference_in_changes_between_members_as_percent_of_their_mean_size": 112.5}, "PBE0-D3(BJ) against r²SCAN+rVV10": {"on_each_member's_sign": {"agree": 0, "disagree": 0, "too_close_to_tell": 3}, "on_each_pair's_order": {"agree": 1, "disagree": 0, "too_close_to_tell": 2}, "mean_difference": 0.17, "mean_absolute_difference_as_percent_of_the_mean_size": null, "mean_absolute_difference_in_changes_between_members_as_percent_of_their_mean_size": 81.2}}}, {"quantity": "a typical energy of reaction, in eV", "methods_and_checks": ["Plane-wave PAW DFT in VASP 6.6.1, at Γ, in periodic amorphous cells with no surface, which a learned potential quenched or annealed and DFT relaxed. The learned potential PET-MAD searched the bonds, and r²SCAN+rVV10 repeated a few. The other methods are single points at its structures. A molecule H–Y splits across a bond M–X, to give M–Y and X–H. It reacts, with no second one to help it, and energies have no zero-point term. A top is a path's highest saddle, and its barrier counts from the lowest minimum found before it, inside the film. A lowest value is among the few bonds that DFT repeated, and a typical one is a mean over about three near the potential's median. Energies over the free gas include the strain of making room in a cell of fixed volume, which a surface would spare, and which can outweigh the bonds' own energies in a dense film or for a large molecule. At a metal, Y usually ends among several cations, of which M is only one and needn't be the nearest, so a film's different bonds can give much the same products. In a silicate X may have no second Si, so that the reaction there cuts no bridge between two Si. These reactions missed our thin check against measurements: the lowest energies of reaction were about 1.1 eV (530%) too low, the measured ones lay between our lowest and typical ones, and one of three orders was wrong. In small molecules all four functionals put such tops about 0.2 eV (15%) under CCSD(T)'s, so their agreement doesn't bound the error. A typical value is also unsure by about 0.2 eV (11 to 27%), from the choice of bonds. In films with a metal, a harder search moved values by up to 0.4 eV (about half their size), and a large molecule's typical ones by far more."], "members": [{"member": "Ga–O", "note": "It's over 3 bonds. The potential found a path of this reaction's own at only 13 of 24 random bonds. M and X stay bonded at 2 of them. A doubt at one of them: With the gas taken from the path's start, the film relaxes to a form 1.30 eV over its first, so energies over the bare film may be too high by as much. A doubt at one of them: With the gas taken from the path's start, the film relaxes to a form 0.67 eV over its first, so energies over the bare film may be too high by as much, and the barrier off by as much.", "r²SCAN+rVV10": 1.68, "r²SCAN": 2.24, "rev-vdW-DF2": 2.13, "PBE0-D3(BJ)": 1.87}, {"member": "In–O", "note": "It's over 3 bonds. The potential found a path of this reaction's own at only 12 of 24 random bonds. M and X stay bonded at 2 of them. A doubt at one of them: With the gas taken from the path's start, the film relaxes to a form 0.34 eV over its first, so energies over the bare film may be too high by as much, and the barrier off by as much. A doubt at one of them: With the gas taken from the path's start, the film relaxes to a form 2.81 eV over its first, so energies over the bare film may be too high by as much, and the barrier off by as much.", "r²SCAN+rVV10": 2.12, "r²SCAN": 2.68, "rev-vdW-DF2": 2.7, "PBE0-D3(BJ)": 2.23}, {"member": "Zn–O", "note": "It's over 3 bonds. The potential found a path of this reaction's own at only 14 of 24 random bonds. M and X stay bonded at 1 of them. A doubt at one of them: With the gas taken from the path's start, the film relaxes to a form 0.30 eV over its first, so energies over the bare film may be too high by as much. A doubt at one of them: With the gas taken from the path's start, the film relaxes to a form 0.82 eV over its first, so energies over the bare film may be too high by as much.", "r²SCAN+rVV10": 2.19, "r²SCAN": 2.75, "rev-vdW-DF2": 2.64, "PBE0-D3(BJ)": 2.38}], "agreement": {"margin": 0.1, "all methods": {"on_each_member's_sign": {"agree": 3, "disagree": 0}, "on_each_pair's_order": {"agree": 2, "disagree": 0, "too_close_to_tell": 1}}, "r²SCAN against r²SCAN+rVV10": {"on_each_member's_sign": {"agree": 3, "disagree": 0}, "on_each_pair's_order": {"agree": 2, "disagree": 0, "too_close_to_tell": 1}, "mean_difference": 0.56, "mean_absolute_difference_as_percent_of_the_mean_size": 28.0, "mean_absolute_difference_in_changes_between_members_as_percent_of_their_mean_size": 0.0}, "rev-vdW-DF2 against r²SCAN+rVV10": {"on_each_member's_sign": {"agree": 3, "disagree": 0}, "on_each_pair's_order": {"agree": 2, "disagree": 0, "too_close_to_tell": 1}, "mean_difference": 0.493, "mean_absolute_difference_as_percent_of_the_mean_size": 24.7, "mean_absolute_difference_in_changes_between_members_as_percent_of_their_mean_size": 25.5}, "PBE0-D3(BJ) against r²SCAN+rVV10": {"on_each_member's_sign": {"agree": 3, "disagree": 0}, "on_each_pair's_order": {"agree": 2, "disagree": 0, "too_close_to_tell": 1}, "mean_difference": 0.163, "mean_absolute_difference_as_percent_of_the_mean_size": 8.2, "mean_absolute_difference_in_changes_between_members_as_percent_of_their_mean_size": 15.7}}}]}